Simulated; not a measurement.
{"material": "amorphous Nb₇₈Ga₁₅Ti₇ oxide", "nominal_atomic_percent": {"Ga": 4.52, "Nb": 23.53, "O": 69.83, "Ti": 2.11}, "how_its_cells_were_made": "The learned potential PET-MAD-S 1.6 cooled 6 melts of about 100 atoms (starting temperature 3200 to 3700 K) at 71 to 81 K/ps, with its pressure corrected to DFT's, to 45% of their starting temperature, and then to 300 K in a few ps. VASP, in r²SCAN+rVV10 without spin, then relaxed each glass's atoms and volume at 0 K. Springs kept the hot anions from pairing. So fast a quench leaves more disorder than a real glass has, and the composition may really crystallise or unmix.", "cell": "Number 3 of 6. One cell's values scatter about the glass's.", "atoms_in_the_cell": {"Ga": 5, "Nb": 23, "O": 69, "Ti": 2}, "structure": {"method": "A learned potential's quench, last relaxed in r²SCAN+rVV10 by our DFT code.", "cubic_cell_side_angstrom": 11.117, "positions_angstrom": {"Ga": [[3.47, 10.01, 8.52], [1.16, 6.3, 10.3], [3.67, 2.27, 4.71], [2.34, 7.24, 1.85], [6.2, 0.04, 10.48]], "Nb": [[2.93, 5.47, 4.9], [1.37, 3.2, 7.06], [3.14, 10.19, 3.33], [10.19, 0.22, 7.45], [9.18, 7.62, 2.84], [4.03, 5.13, 8.53], [8.6, 2.46, 10.61], [1.36, 8.99, 5.87], [3.5, 2.17, 10.01], [6.94, 6.6, 5.16], [10.53, 5.83, 6.05], [10.55, 5.04, 1.53], [0.19, 10.01, 2.44], [4.34, 7.97, 6.25], [6.32, 1.18, 4.07], [4.99, 7.64, 10.6], [8.06, 7.52, 8.53], [8.39, 3.74, 4.41], [6.49, 9.08, 2.04], [6.78, 10.11, 7.11], [10.7, 9.2, 10.53], [7.29, 5.44, 0.34], [0.65, 1.56, 1.24]], "O": [[2.07, 2.92, 8.69], [7.79, 0.82, 10.91], [10.59, 8.49, 1.26], [5.79, 9.58, 0.27], [8.92, 4.06, 0.61], [6.84, 4.77, 4.48], [4.77, 9.59, 7.26], [2.47, 6.53, 3.5], [1.17, 6.09, 1.0], [9.4, 4.16, 5.89], [11.07, 1.89, 7.17], [8.3, 8.9, 7.25], [6.6, 10.71, 2.86], [3.28, 9.33, 5.11], [4.79, 6.38, 5.08], [8.15, 5.73, 9.56], [10.49, 0.56, 2.51], [0.13, 4.69, 7.68], [6.57, 7.24, 0.66], [0.86, 8.05, 9.88], [9.45, 4.12, 3.02], [1.94, 1.74, 11.05], [8.86, 6.3, 1.29], [10.77, 5.21, 10.4], [0.36, 10.64, 0.46], [5.34, 5.83, 9.98], [0.11, 7.52, 5.74], [10.5, 10.59, 9.13], [6.46, 10.99, 5.54], [6.19, 4.75, 1.63], [4.53, 9.12, 2.78], [10.89, 10.11, 6.28], [1.99, 9.03, 2.04], [1.24, 10.03, 4.2], [9.72, 6.44, 7.71], [6.34, 10.97, 8.69], [3.86, 3.46, 0.41], [8.93, 6.54, 4.77], [9.09, 3.15, 8.91], [9.12, 8.35, 9.91], [4.08, 0.67, 3.79], [3.49, 0.59, 9.03], [8.42, 0.37, 7.18], [6.83, 3.47, 10.72], [3.75, 8.73, 9.75], [7.2, 7.62, 3.35], [5.06, 1.39, 11.0], [8.07, 1.89, 4.37], [1.01, 4.87, 5.41], [2.02, 9.54, 7.49], [1.88, 0.42, 2.33], [10.7, 6.32, 2.91], [7.26, 6.34, 6.92], [4.56, 6.82, 7.71], [0.46, 3.43, 1.74], [5.97, 2.19, 2.48], [4.6, 3.38, 8.89], [10.06, 9.04, 3.65], [6.19, 8.38, 5.69], [10.28, 1.87, 0.03], [3.17, 4.62, 6.84], [6.45, 8.13, 9.06], [8.29, 9.04, 1.69], [5.41, 2.31, 5.23], [2.56, 5.6, 9.46], [2.53, 7.24, 6.07], [2.29, 2.11, 5.85], [3.37, 3.93, 4.0], [3.82, 7.15, 0.81]], "Ti": [[9.76, 4.87, 8.91], [5.5, 3.07, 0.94]]}}, "density": {"method": "The volume that VASP's r²SCAN+rVV10 gave after the learned potential's quench.", "known_error": "It was 4% from the measured density (root mean square) in 45 oxide glasses and dense films.", "g_per_cm3": 4.45}, "thermal_conductivity": {"method": "Calculated by the harmonic theory of Allen and Feldman, in r²SCAN+rVV10 without spin, by our plane-wave PAW DFT code. That relaxed the cell's atoms again at its volume, to 0.003 eV/Å, and found its force constants by perturbation theory, at 500 eV and Γ. They were interpolated to 4×4×4 wavevectors, with the long-ranged forces of the Born charges. A mode's diffusivity sums its couplings to the others by the heat flux, and we gave that sum's delta function a Gaussian's standard deviation of 1.1 meV, which is four spacings of the lower half of the modes. The modes have Bose–Einstein statistics, and the structure is frozen at every temperature. Anharmonicity, the long free paths of sound waves, any electrons' heat and a film's interfaces are left out.", "known_error": "It usually reads low, and it failed its check on films. For about 55 bulk oxide glasses at room temperature, it gave a median 0.8 of the measured value, and 0.65 to 1.1 for eight in ten. About a quarter of those were measured as diffusivities, which we multiplied by our own heat capacities. For 19 oxide and nitride films the median was 0.8 too, but that range was 0.5 to 1.6, and it predicted the changes between one laboratory's films no better than assuming none. In–Zn and In–Ga–Zn oxides read 0.45 to 0.75, and no oxide of Hf or Zr could be checked. Other temperatures are nearly unchecked, and the cold values can be much lower still, as Si₃N₄'s was at 100 K.", "at_300_k_w_per_m_k": 0.824, "along_x_y_and_z_at_300_k_w_per_m_k": [0.841, 0.85, 0.779], "by_temperature_w_per_m_k": {"100 K": 0.426, "150 K": 0.58, "200 K": 0.688, "250 K": 0.766, "300 K": 0.824, "400 K": 0.898, "500 K": 0.942, "600 K": 0.968}}, "dielectric_response": {"method": "Perturbation theory in r²SCAN+rVV10 by our DFT code, on a shifted 2×2×2 mesh, with the ions' part from the harmonic modes at Γ. One soft mode can dominate that part in a cell.", "known_error": "These weren't themselves checked against measurements. In 356 oxide cells both constants were a median 2% above those of a method in VASP, whose static constant erred by about 25% against measured oxides. That one was 1.6 to 1.8 times too high for five of nine films with much La or Zr, and only 0.4 to 0.6 of the four highest measured constants, those of Nb₂O₅, SrTa₂O₆, LaLuO₃ and a bismuth borate.", "electronic_dielectric_constant": 4.55, "static_dielectric_constant": 24.5, "mean_born_charges_e": {"Ga": 3.53, "Nb": 6.26, "O": -2.48, "Ti": 4.73}}, "run_times": ["r²SCAN+rVV10 relaxation, perturbation theory with a field and Allen–Feldman sums in our DFT code (99 atoms): 579 s on 16 vCPUs (AMD EPYC)."]}